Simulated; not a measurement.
{"formula": "CuAu3", "space_group": "P4/mmm", "property": "relaxed structure and formation energy", "method": {"name": "r²SCAN", "program": "dft", "known_error": "On alloys and other crystals with few anions or none in our tests, it missed measured formation enthalpies by 0.05 eV per atom and volumes by 1.5% on average. Its competing phases and elements may have used any of our builds. Put on one zero, their energies agreed within 0.13 meV per atom in nine of ten, but about one magnetic run in fifty ended in another state."}, "notes": ["The values with spin–orbit coupling rest on a further run, with no atom moved. All the others leave it out.", "The hull is built from a list of measured and predicted phases of these elements, in the same method. Most of those were relaxed by a learned potential and then loosely by DFT, which in a few left the potential's cell as it was.", "In our tests the cohesive energies of 22 transition metals missed by 0.4 eV per atom on average, and a compound carries its elements' errors in proportion.", "The states at the Fermi level are averaged over about 0.1 eV.", "A label such as Au1 counts that element's sites, in the structure's order.", "The formation energy is relative to fcc Cu and fcc Au."], "structure": {"cell": {"a": 2.879, "c": 7.743}, "sites": [["Cu", "1a", 0, 0, 0], ["Au", "1b", 0, 0, 0.5], ["Au", "2h", 0.5, 0.5, 0.2246]], "relaxed_in": "r²SCAN", "before_relaxation": {"source": "a calculated one from the Alexandria database", "space_group": "Pmmm", "cell": {"a": 2.951, "b": 3.369, "c": 6.704}, "sites": [["Cu", "1a", 0, 0, 0], ["Au", "1c", 0, 0, 0.5], ["Au", "2t", 0.5, 0.5, 0.2244]]}}, "values": {"formation_energy_eV_per_atom": -0.034, "energy_above_hull_meV_per_atom": 1, "cohesive_energy_eV_per_atom": 3.57, "band_gap_eV": 0.0, "states_at_fermi_level_per_eV_per_atom": 0.28, "unenhanced_sommerfeld_coefficient_mJ_per_K2_per_mol_of_atoms": 0.66, "density_g_per_cm3": 16.93, "volume_Å3_per_atom": 16.05, "magnetic_order": "none", "formation_energy_with_spin_orbit_eV_per_atom": -0.038, "band_gap_with_spin_orbit_eV": 0.0, "states_at_fermi_level_with_spin_orbit_per_eV_per_atom": 0.29, "dimensions_of_bonding": 3, "is_polar": false, "nearest_neighbours_Å": {"Cu–Au": 2.68, "Au–Au": 2.88}, "neighbours": {"Cu": "8 Au at 2.68 Å and 4 Cu at 2.88 Å [cuboctahedron]", "Au1": "12 Au (4 at 2.88 and 8 at 2.95 Å) [cuboctahedron]", "Au2": "4 Cu at 2.68 Å and 8 Au (4 at 2.88 and 4 at 2.95 Å) [cuboctahedron]"}, "lowest_mixture_of_other_formulas": [{"formula": "CuAu2", "space_group": "I4/mmm", "share_of_atoms": 0.75, "formation_energy_eV_per_atom": -0.046, "structure_is_from": "Alexandria"}, {"formula": "Au", "share_of_atoms": 0.25}], "energy_above_that_mixture_meV_per_atom": 1}, "measured": ["Measured on Au3Cu (ordered L1_2, Pm-3m): band gap 0 eV (metallic, no gap).", "Measured on Au3Cu (phase not stated): formation enthalpy -16.1 kJ/mol (298 K).", "Measured on Au3Cu (phase not stated): formation enthalpy -16.1 kJ/mol, or -0.0417 eV/atom (298 K).", "Measured on CuAu3 (Pm-3m): volume 15.58 Å³/atom (diffraction).", "Measured on CuAu3 (Pm-3m): volume 15.76 Å³/atom (diffraction)."], "notes_on_the_results": {"notes": ["DFT reaches this structure both by itself and after a learned potential has taken the relaxation's first steps. No distortion of lower symmetry was looked for, except any that an order of spins or orbitals brings, so the crystal may be unstable against one.", "The crystal's relaxation began in space group Pmmm with 4 atoms in the primitive cell, and ended within 0.03 Å of the higher symmetry of space group P4/mmm.", "Another structure of this formula, a measured one (COD 1510492) in space group Pm-3m, lies 12 meV per atom above the crystal.", "No lower state came from starting with parallel spins."]}, "run_times": {"relaxation_and_ground_state": ["The learned potential PET-MAD, first guess at the structure, which DFT may not use (4 atoms): 9 s on 4 vCPUs (AMD EPYC).", "r²SCAN single point, 8 runs (4 atoms): from 9 s (486 k-points, light settings) to 14 s (486 k-points, spin-polarised, light settings) on 4 vCPUs (Intel Xeon), summing to 95 s.", "r²SCAN relaxation, 5 runs (4 atoms): from 9 s (240 k-points, 4 steps) to 35 s (616 k-points, 14 steps) on 4 vCPUs (Intel Xeon), summing to 1.8 min.", "r²SCAN relaxation, 2 runs (4 atoms): 33 s (3,072 k-points, 9 steps) and 39 s (3,264 k-points, 10 steps) on 16 vCPUs (Intel Xeon).", "r²SCAN single point with band energies (4 atoms, 704 k-points, bands at 516 k-points): 22 s on 4 vCPUs (Intel Xeon).", "r²SCAN single point with density of states (4 atoms, 2,000 k-points): 34 s on 4 vCPUs (Intel Xeon).", "r²SCAN+SOC single point with density of states (4 atoms, 2,000 k-points): 31 s on 16 vCPUs (Intel Xeon).", "Together these used 45 vCPU-minutes."]}}